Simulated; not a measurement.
{"formula": "SrPt3Al2", "space_group": "P6/mmm", "property": "Seebeck coefficient against doping and temperature", "of": {"carriers": "holes"}, "method": {"name": "Boltzmann equation at a constant relaxation time, on HSE06's bands with spin–orbit coupling, as our own script fitted them to its levels and r²SCAN's", "program": "The DFT code and BoltzTraP2 26.3.1", "known_error": "In our tests on five undoped semimetals at 300 K, it had the wrong sign in two, and missed the measured coefficients by 8 to 79 μV/K, while it gave another, Fe₂VAl, a false gap of about 1 eV. In later tests with the DFT code on ScAs and WSi₂, whose bands overlap by over 1 eV, it had the right signs, and missed their small coefficients by up to 7 μV/K. Our only test on a doped crystal whose bands overlap by over 0.1 eV in r²SCAN was Cu₃SbSe₄, which is really a semiconductor, and there it missed measured coefficients by up to 370 μV/K."}, "notes": ["Each mass is that of one parabolic band with as many holes and the same conductivity or Seebeck coefficient. Those are of the holes alone, and count the undoped crystal's own among them.", "The values without an axis are for grains of all orientations side by side.", "While one sign of carrier conducts, the coefficient depends on how the relaxation time changes with energy, and not on its length. The second set of values has scattering in proportion to the density of states, which in doped crystals missed measurements by more, nearly always falling short, and sometimes had the wrong sign. Among undoped semimetals it had the measured sign in CoSi, NbP, NbAs, TaAs and ScAs, but on r²SCAN's bands not in Fe₂VAl.", "Doping only moves the Fermi level in the static crystal's bands, which is crude at 10²¹ per cm³. Phonon drag and polarons are left out, and whether the crystal can be so doped or so heated isn't calculated."], "caution": "Some of these results are doubtful; see the notes after them.", "structure": {"cell": {"a": 5.69, "c": 3.902}, "sites": [["Sr", "1a", 0, 0, 0], ["Pt", "3g", 0.5, 0, 0.5], ["Al", "2c", "1/3", "2/3", 0]], "relaxed_in": "r²SCAN", "starting_structure": "a measured one from the Crystallography Open Database"}, "values": {"net_doping_per_cm3": [1e+18, 1e+19, 1e+20, 1e+21], "seebeck_coefficient_microvolt_per_K": {"300 K": [2, 2, 2, 4], "600 K": [0, 0, 1, 4], "900 K": [-2, -2, -2, 1]}, "seebeck_coefficient_with_scattering_by_density_of_states_microvolt_per_K": {"300 K": [2, 2, 0, -3], "600 K": [4, 4, 3, 0], "900 K": [0, 0, 0, -2]}, "seebeck_coefficient_by_axis_microvolt_per_K": {"a": {"300 K": [3, 4, 5, 10], "600 K": [1, 1, 3, 11], "900 K": [-1, -1, 0, 8]}, "c": {"300 K": [1, 1, 1, 3], "600 K": [0, 0, 0, 2], "900 K": [-3, -3, -2, -1]}}, "conductivity_over_relaxation_time_1e18_per_ohm_m_s": {"300 K": [590, 590, 590, 610], "600 K": [610, 610, 610, 620], "900 K": [620, 620, 620, 620]}, "conductivity_over_relaxation_time_by_axis_1e18_per_ohm_m_s": {"a": {"300 K": [180, 180, 180, 190], "600 K": [190, 190, 190, 200], "900 K": [200, 200, 200, 200]}, "c": {"300 K": [1400, 1400, 1400, 1500], "600 K": [1400, 1400, 1400, 1500], "900 K": [1500, 1500, 1500, 1500]}}, "undoped_seebeck_coefficient_microvolt_per_K": {"300 K": 2, "600 K": 0, "900 K": -2}, "undoped_seebeck_coefficient_with_scattering_by_density_of_states_microvolt_per_K": {"300 K": 2, "600 K": 4, "900 K": 0}, "undoped_seebeck_coefficient_by_axis_microvolt_per_K": {"a": {"300 K": 3, "600 K": 1, "900 K": -1}, "c": {"300 K": 1, "600 K": 0, "900 K": -3}}, "undoped_conductivity_over_relaxation_time_1e18_per_ohm_m_s": {"300 K": 590, "600 K": 610, "900 K": 620}, "undoped_conductivity_over_relaxation_time_by_axis_1e18_per_ohm_m_s": {"a": {"300 K": 180, "600 K": 190, "900 K": 200}, "c": {"300 K": 1400, "600 K": 1400, "900 K": 1500}}, "undoped_carriers_of_each_sign_per_cm3": {"300 K": 7.2e+21, "600 K": 7.3e+21, "900 K": 7.4e+21}, "fermi_level_below_the_valence_band_top_eV": {"300 K": [1.99, 1.99, 2.0, 2.07], "600 K": [1.99, 2.0, 2.0, 2.07], "900 K": [2.0, 2.0, 2.0, 2.06]}, "conductivity_mass_in_electron_masses": {"300 K": [0.68, 0.68, 0.68, 0.64], "600 K": [0.68, 0.68, 0.67, 0.65], "900 K": [0.67, 0.67, 0.67, 0.66]}, "seebeck_mass_in_electron_masses": {"300 K": [1.4, 1.4, 1.4, 1.6], "600 K": [1.1, 1.1, 1.1, 1.2], "900 K": [0.85, 0.85, 0.86, 0.87]}, "highest_power_factor_over_relaxation_time_1e10_W_per_m_K2_s": {"300 K": 1.1, "600 K": 0.94, "900 K": 0.031}, "doping_at_that_power_factor_per_cm3": {"300 K": 8e+20, "600 K": 1e+21, "900 K": 1e+21}, "seebeck_coefficient_at_that_power_factor_microvolt_per_K": {"300 K": 4, "600 K": 4, "900 K": 1}, "overlap_of_these_bands_eV": 3.28}, "ground_state": {"method": "r²SCAN", "program": "dft", "energy_above_hull_meV_per_atom": 0, "magnetic_order": "none"}, "notes_on_the_results": {"notes": ["The bands are r²SCAN's, corrected by a fit to HSE06's own levels at 54 k-points. Near the edges the fit misses a point that is left out of it by about 7 meV, on average.", "The bands have an overlap of 3.28 eV, against an overlap of 2.81 eV in r²SCAN with spin–orbit coupling. A narrow gap or an overlap can change much with the method, and these results with it.", "Within 0.3 eV of their top, the valence bands have maxima at a point near k = (0.33, 0.33, 0.13) (4 valleys). Here k is in the reciprocal axes of the conventional cell. Valleys with a barrier of under 15 meV between them count as one.", "BoltzTraP2 interpolated the bands from 773 k-points that symmetry leaves distinct, and misses further points in and around the overlap by about 10 meV.", "If the real crystal has a gap, even HSE06 may leave it too narrow or closed, since the structure was relaxed without one, which can move the bonds that set it.", "The undoped crystal's own electrons and holes change the coefficient by 10 μV/K or more up to 10²¹ per cm³ at 300 K, up to 10²¹ at 600 K and up to 10²¹ at 900 K, and the second set's often at heavier doping and lower temperature too. Those values, of which some even have their sign reversed, hang on the overlap, and on giving electrons and holes the same relaxation time.", "The undoped values hang on the overlap, and the coefficient above all on the assumption that electrons and holes have the same relaxation time.", "The highest power factor is sought among the dopings of 10¹⁷ to 10²¹ per cm³ that give the coefficient the carriers' own sign, and leave the Fermi level within 0.5 eV of the overlap. At 600 and 900 K it is still rising at one of those limits. At 300, 600 and 900 K its coefficient is under 100 μV/K in size, so the carriers' own conduction of heat would leave a poor thermoelectric."]}, "run_times": {"this_property": ["r²SCAN+SOC single point with band energies, 10 runs (6 atoms, 704 k-points): from 8 s (bands at 12 k-points) to 21 s (bands at 132 k-points) on 16 vCPUs (AMD EPYC), summing to 2.5 min.", "Gaussian-process model of a hybrid's correction to the bands, 4 runs: 1 to 2 s each on 4 vCPUs (AMD EPYC), summing to 7 s.", "HSE06+SOC single point with band energies, 3 runs (6 atoms, 80 k-points, light settings): from 2.8 min (bands at 12 k-points) to 4.5 min (bands at 18 k-points) on 16 vCPUs (AMD EPYC), summing to 11 min.", "BoltzTraP2, band interpolation and Boltzmann transport (6 atoms, 10 bands, 773 irreducible k-points): 53 s on 4 vCPUs (AMD EPYC).", "BoltzTraP2, band interpolation and search for valleys (6 atoms, 10 bands, 773 irreducible k-points): 40 s on 4 vCPUs (AMD EPYC).", "Together these used 3.7 vCPU-hours."]}}